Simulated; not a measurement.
{"formula": "Li2InBr3", "space_group": "P-4m2", "property": "relaxed structure and formation energy", "method": {"name": "r²SCAN+rVV10", "program": "dft"}, "notes": ["A learned potential took the relaxation's first steps, and DFT finished it. No distortion of lower symmetry was looked for, except any that an order of spins or orbitals brings, so the crystal may be unstable against one.", "The hull is built from a list of measured and predicted phases of these elements, in the same method. Most of those were relaxed by a learned potential and then loosely by DFT, which in a few left the potential's cell as it was.", "A label such as Br1 counts that element's sites, in the structure's order.", "The formation energy is relative to bcc Li, fcc In and solid Br₂.", "Our list of phases has no other structure of this formula, so none was compared.", "The gap of a halide in r²SCAN+rVV10 is typically 25 to 35% too narrow, by our tests."], "structure": {"cell": {"a": 3.993, "c": 9.97}, "sites": [["Li", "2g", 0, 0.5, 0.35], ["In", "1a", 0, 0, 0], ["Br", "1d", 0, 0, 0.5], ["Br", "2f", 0.5, 0.5, 0.1945]], "relaxed_in": "r²SCAN+rVV10", "before_relaxation": {"source": "a calculated one from the Alexandria database", "space_group": "P-4m2", "cell": {"a": 4.067, "c": 10.135}, "sites": [["Li", "2g", 0, 0.5, 0.3503], ["In", "1a", 0, 0, 0], ["Br", "1d", 0, 0, 0.5], ["Br", "2f", 0.5, 0.5, 0.1946]]}}, "values": {"formation_energy_eV_per_atom": -1.36, "energy_above_hull_meV_per_atom": 44, "cohesive_energy_eV_per_atom": 3.08, "band_gap_eV": 3.13, "gap_is_direct": false, "least_direct_gap_eV": 3.45, "density_g_per_cm3": 3.85, "volume_Å3_per_atom": 26.5, "magnetic_order": "none", "dimensions_of_bonding": 3, "is_polar": false, "nearest_neighbours_Å": {"Li–Br": 2.49, "In–Br": 3.43}, "neighbours": {"Li": "4 Br (2 at 2.49 and 2 at 2.53 Å) [LiBr₄ tetrahedron, angles 104 to 112°]", "In": "8 Br at 3.43 Å [InBr₈ cube]", "Br1": "4 Li at 2.49 Å", "Br2": "2 Li at 2.53 Å (104° apart) and 4 In at 3.43 Å"}, "shortest_distances_of_other_pairs_Å": {"Li–Li": 3.99, "In–In": 3.99}, "lowest_mixture_of_other_formulas": [{"formula": "LiBr", "space_group": "Fm-3m", "share_of_atoms": 0.667, "formation_energy_eV_per_atom": -1.736, "structure_is_from": "the Materials Project"}, {"formula": "InBr", "space_group": "Cmcm", "share_of_atoms": 0.333, "formation_energy_eV_per_atom": -0.741, "structure_is_from": "the Materials Project"}], "energy_above_that_mixture_meV_per_atom": 44}, "notes_on_the_results": {"notes": ["Through its 4 Br, Li shares edges with 2 In, and corners with 8 Li (Li–Br–Li 104 to 111°) and 4 In. Through its 8 Br, In shares faces with 4 In, edges with 4 Li and 4 In, and corners with 8 Li.", "No moments survive from a start with parallel spins.", "The band gap is indirect, from a point near k = (0.18, 0.18, 0.01) to Z. The least direct gap lies at R. Here k is in the reciprocal axes of the conventional cell."], "on_the_method": {"known_error": "On compounds with a large volume per atom in our tests, it missed measured formation enthalpies by 0.06 eV per atom and volumes by 1.7% on average. Its competing phases and elements may have used any of our builds. Put on one zero, their energies agreed within 0.13 meV per atom in nine of ten, but about one magnetic run in fifty ended in another state."}}, "run_times": {"relaxation_and_ground_state": ["The learned potential PET-MAD, first guess at the structure, which DFT may not use (6 atoms): 13 s on 4 vCPUs (Intel Xeon).", "r²SCAN+rVV10 single point (6 atoms, 64 k-points, spin-polarised): 12 s on 4 vCPUs (Intel Xeon).", "r²SCAN+rVV10 relaxation, 2 runs (6 atoms): 11 s (64 k-points, 6 steps) and 13 s (256 k-points, 2 steps) on 4 vCPUs (Intel Xeon).", "r²SCAN+rVV10 single point with band energies, 3 runs (6 atoms, 64 k-points): from 9 s (bands at 24 k-points) to 13 s (bands at 63 k-points) on 4 vCPUs (Intel Xeon), summing to 33 s.", "Together these used 5.5 vCPU-minutes."]}}